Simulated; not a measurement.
{"material": "amorphous Sn₈₀Hf₁₅In₅ oxide", "family": "amorphous oxide semiconductors", "design": {"base": "Sn", "second": "Hf", "second_percent": 15, "third": "In", "third_percent": 5, "fourth": null, "fourth_percent": 0}, "nominal_atomic_percent": {"Hf": 5.04, "In": 1.68, "O": 66.39, "Sn": 26.89}, "method": "One cell of this glass, which learned potentials quenched from the melt and DFT then relaxed. One cell's values scatter about the glass's. Springs kept the hot anions from pairing. So fast a quench leaves more disorder than a real glass has, and the composition may really crystallise or unmix. VASP then calculated the cells in r²SCAN+rVV10 at one k-point, without spin. A cell counts as relaxed if no force is over 0.15 eV/Å. A learned potential proposes how the ions follow a strain or a field, and directions in which it slides are pinned. That can leave one cell's modulus a fifth too high. The moduli are Voigt's averages, an upper bound. Neighbours are counted within 1.32 times the cation's usual distance to its three nearest anions, and their means are over the cations. The mean bond length averages each kind of bond's median. The formation energy is from the elements' crystals and molecules, whose runs had their own cutoff and k-meshes, with no correction. The electrons' responses are plain r²SCAN's. The spectrum is of independent electrons on a finer mesh, with the empty bands raised by HSE06's shift. Tauc's line is fitted where α is 30,000 to 200,000 per cm, and no gap is given where it ends well below the cells' lowest transitions. The index is at 633 nm, from ε∞ in a finite field, with that spectrum's dispersion.", "check_against_measurements": {"summary": "Against measurements on dense films and bulk glasses of oxides and oxynitrides, this method's mean error, and its root-mean-square error in a change, were: density 1% low and 5% (45 cases); Young's modulus 18% low and 21% (29 cases); index 1% high and 3% (34 cases); dielectric constant κ 3% low and 37% (76 cases); Tauc gap 13% low and 23% (31 cases, and 1 with no value). Over amorphous materials of all sorts, they were 1% high and 2% for 50 bond lengths, and 1% high and 13% for 53 coordination numbers. No formation energy or thermal conductivity was compared.", "properties": {"density": {"bar": "met", "least_change_taken_as_resolved": "12%"}, "Young's modulus": {"bar": "missed, with an error in a change of 21% (23% among films), against a bar of 11% and 64% for predicting no change", "least_change_taken_as_resolved": "26%"}, "refractive index": {"bar": "missed, with an error in a change of 4.1% among films, against a bar of 3.5% and 19% for predicting no change", "least_change_taken_as_resolved": "7%"}, "dielectric constant κ": {"bar": "missed, with an error in a change of 37% (45% among films), against a bar of 15% and 90% for predicting no change", "least_change_taken_as_resolved": "57%"}, "mean bond length": {"bar": "missed, with an error in a change of 2.7% among films, against a bar of 2% and 22% for predicting no change", "least_change_taken_as_resolved": "4%"}, "mean coordination number": {"bar": "missed, with an error in a change of 13% (15% among films), against a bar of 10% and 69% for predicting no change", "least_change_taken_as_resolved": "17%"}}}, "atoms_in_the_cell": {"Hf": 5, "In": 2, "O": 67, "Sn": 27}, "density_g_per_cm3": 6.795, "youngs_modulus_gpa": 130.671, "mean_coordination": 5.912, "mean_bond_length_angstrom": 2.074, "formation_energy_ev_per_atom": -2.019, "bulk_modulus_gpa": 116.845, "shear_modulus_gpa": 49.737, "failures": [], "structure_from_the_learned_potential": {"cubic_cell_side_angstrom": 10.972, "positions_angstrom": {"Hf": [[0.277, 5.487, 1.589], [10.938, 1.491, 6.745], [8.977, 9.288, 5.884], [5.166, 2.839, 9.603], [5.311, 7.878, 0.481]], "In": [[9.847, 4.183, 4.354], [6.667, 10.864, 10.519]], "O": [[5.044, 2.025, 7.67], [4.911, 6.695, 8.379], [10.627, 1.095, 2.382], [9.655, 9.849, 1.181], [10.327, 6.144, 8.167], [6.429, 6.326, 0.764], [9.51, 5.851, 0.459], [1.388, 0.114, 3.816], [0.632, 8.871, 4.216], [8.562, 10.86, 9.617], [3.892, 4.119, 8.536], [4.661, 0.616, 5.7], [4.172, 3.924, 0.05], [3.59, 9.359, 4.75], [9.828, 7.536, 5.741], [5.085, 2.539, 2.241], [6.108, 10.684, 3.637], [10.608, 10.523, 6.163], [8.434, 2.889, 3.548], [4.939, 7.792, 2.635], [7.594, 3.701, 1.202], [4.726, 4.96, 3.182], [6.638, 9.388, 1.119], [9.104, 9.891, 3.806], [10.733, 1.094, 8.699], [4.668, 0.979, 10.582], [1.817, 8.223, 6.43], [7.364, 5.405, 3.846], [5.953, 8.909, 9.785], [6.911, 8.367, 4.821], [6.072, 2.47, 4.626], [7.05, 6.283, 6.959], [8.065, 6.723, 9.394], [2.739, 9.187, 9.04], [10.663, 5.965, 3.489], [3.551, 6.993, 10.76], [3.68, 10.86, 2.576], [1.465, 5.455, 5.802], [6.907, 1.822, 9.568], [9.986, 4.365, 6.441], [10.624, 3.678, 2.13], [10.888, 8.94, 9.725], [8.879, 4.005, 9.271], [3.643, 9.278, 0.747], [4.666, 6.396, 5.556], [1.411, 10.706, 0.016], [2.257, 6.288, 8.313], [3.016, 2.082, 4.447], [1.495, 2.956, 7.093], [1.966, 0.591, 6.733], [2.398, 6.914, 3.738], [7.239, 10.846, 6.105], [2.042, 4.117, 3.364], [6.301, 4.507, 9.393], [9.862, 1.851, 10.896], [5.076, 8.898, 7.13], [2.149, 5.078, 1.037], [1.396, 8.782, 1.827], [2.366, 2.09, 1.587], [7.61, 0.96, 1.483], [1.15, 4.287, 9.577], [0.77, 6.874, 10.956], [4.054, 3.983, 5.976], [10.964, 2.44, 4.859], [6.971, 3.811, 6.853], [8.204, 8.845, 7.606], [8.785, 1.848, 7.084]], "Sn": [[1.916, 8.555, 10.718], [3.315, 2.134, 6.513], [5.586, 9.806, 5.44], [7.662, 5.132, 10.747], [10.406, 10.804, 10.41], [6.629, 7.898, 8.206], [8.55, 5.119, 7.599], [10.926, 10.062, 2.725], [6.606, 3.712, 3.077], [5.974, 6.768, 4.051], [3.152, 8.749, 2.876], [7.714, 10.245, 2.481], [3.164, 0.383, 0.723], [3.343, 7.89, 7.734], [4.698, 1.191, 3.724], [1.699, 10.02, 5.536], [3.178, 5.242, 4.652], [2.855, 5.235, 10.024], [3.473, 3.817, 1.886], [0.61, 7.064, 4.962], [6.777, 1.808, 6.418], [9.131, 2.31, 1.7], [10.044, 7.138, 9.869], [0.891, 4.829, 7.678], [8.852, 1.946, 9.131], [1.224, 2.099, 3.33], [5.32, 5.012, 7.285]]}}, "structure_relaxed_by_dft": {"cubic_cell_side_angstrom": 10.968, "positions_angstrom": {"Hf": [[0.281, 5.491, 1.59], [10.942, 1.502, 6.74], [8.973, 9.291, 5.884], [5.163, 2.825, 9.597], [5.302, 7.87, 0.485]], "In": [[9.838, 4.189, 4.358], [6.676, 10.849, 10.511]], "O": [[5.051, 2.034, 7.657], [4.917, 6.687, 8.391], [10.624, 1.092, 2.384], [9.665, 9.834, 1.171], [10.321, 6.15, 8.172], [6.394, 6.289, 0.77], [9.504, 5.856, 0.468], [1.386, 0.116, 3.822], [0.61, 8.863, 4.215], [8.567, 10.85, 9.613], [3.889, 4.111, 8.536], [4.632, 0.612, 5.696], [4.167, 3.908, 0.048], [3.582, 9.351, 4.758], [9.805, 7.521, 5.749], [5.086, 2.539, 2.239], [6.094, 10.674, 3.633], [10.608, 10.523, 6.165], [8.432, 2.882, 3.554], [4.934, 7.79, 2.635], [7.591, 3.696, 1.201], [4.722, 4.962, 3.182], [6.66, 9.36, 1.117], [9.104, 9.89, 3.808], [10.739, 1.094, 8.693], [4.676, 0.978, 10.588], [1.81, 8.213, 6.431], [7.362, 5.402, 3.846], [5.948, 8.905, 9.788], [6.909, 8.37, 4.817], [6.075, 2.464, 4.626], [7.055, 6.291, 6.953], [8.055, 6.739, 9.408], [2.749, 9.171, 9.025], [10.652, 5.964, 3.492], [3.541, 6.994, 10.761], [3.674, 10.854, 2.579], [1.46, 5.451, 5.802], [6.908, 1.813, 9.556], [9.994, 4.344, 6.454], [10.623, 3.677, 2.119], [10.887, 8.941, 9.701], [8.877, 4.006, 9.261], [3.653, 9.28, 0.735], [4.656, 6.403, 5.562], [1.42, 10.709, 10.967], [2.259, 6.28, 8.307], [3.017, 2.105, 4.434], [1.501, 2.953, 7.094], [1.962, 0.601, 6.718], [2.39, 6.912, 3.733], [7.233, 10.848, 6.107], [2.03, 4.124, 3.354], [6.304, 4.493, 9.38], [9.86, 1.847, 10.893], [5.079, 8.889, 7.126], [2.147, 5.073, 1.032], [1.4, 8.791, 1.827], [2.372, 2.087, 1.588], [7.609, 0.958, 1.497], [1.139, 4.281, 9.578], [0.765, 6.879, 10.953], [4.05, 3.99, 5.975], [10.958, 2.446, 4.855], [6.974, 3.824, 6.829], [8.2, 8.858, 7.61], [8.791, 1.857, 7.078]], "Sn": [[1.924, 8.55, 10.707], [3.317, 2.138, 6.494], [5.578, 9.811, 5.443], [7.659, 5.134, 10.745], [10.414, 10.802, 10.397], [6.631, 7.898, 8.208], [8.551, 5.122, 7.591], [10.922, 10.06, 2.724], [6.608, 3.703, 3.073], [5.971, 6.766, 4.057], [3.147, 8.743, 2.886], [7.701, 10.238, 2.493], [3.165, 0.382, 0.723], [3.352, 7.873, 7.716], [4.692, 1.191, 3.721], [1.687, 10.011, 5.536], [3.17, 5.241, 4.648], [2.852, 5.229, 10.021], [3.472, 3.818, 1.884], [0.596, 7.06, 4.97], [6.792, 1.821, 6.422], [9.134, 2.312, 1.7], [10.035, 7.147, 9.87], [0.888, 4.828, 7.681], [8.857, 1.947, 9.128], [1.222, 2.102, 3.324], [5.325, 5.008, 7.295]]}}, "run_times": ["melt and quench on the learned potential PET-MAD-S 1.6 (with VASP's single points, to correct its pressure), 6 runs (101 to 102 atoms): 2,110 to 7,381 s each on 16 vCPUs (AMD EPYC, Intel Xeon).", "r²SCAN+rVV10 relaxation in VASP, 6 runs (101 to 102 atoms): 412 to 3,349 s each on 16 vCPUs (AMD EPYC, Intel Xeon).", "r²SCAN response to a field in VASP, 4 runs (101 atoms): 1,368 to 3,490 s each on 16 vCPUs (AMD EPYC, Intel Xeon).", "r²SCAN+rVV10 force constants in VASP, 4 runs (101 atoms): 729 to 1,597 s each on 16 vCPUs (AMD EPYC, Intel Xeon).", "r²SCAN+rVV10 elastic constants in VASP, 6 runs (101 to 102 atoms): 1,169 to 2,436 s each on 16 vCPUs (AMD EPYC, Intel Xeon).", "HSE06 levels in VASP, 4 runs (101 atoms): 214 to 417 s each on 16 vCPUs (AMD EPYC, Intel Xeon).", "r²SCAN optical spectrum in VASP, 4 runs (101 atoms): 1,136 to 1,939 s each on 16 vCPUs (AMD EPYC, Intel Xeon)."]}